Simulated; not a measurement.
{"formula": "Sc8C4N", "space_group": "R-3m", "property": "electric field gradients and quadrupole couplings", "method": {"name": "r²SCAN", "program": "dft", "known_error": "In our tests on 74 crystals, none a known magnet or with a U, 83 quadrupole couplings lay typically 10% from the measured ones, but small ones can be far off, and in four salts with nearly degenerate d orbitals Fe's Mössbauer splittings were mostly 1.6 to 3 times too large."}, "notes": ["The gradients are for atoms at rest. Vzz is the tensor's principal value of largest size. A coupling is the size of eQVzz/h, for the isotope's tabulated quadrupole moment Q (Stone, IAEA, INDC(NDS)-0833, 2021). A site's number counts its element's sites in the structure's order.", "The gradients are those of the magnetic state, whose order, uneven filling of the orbitals or slight distortion can give a site a gradient or an asymmetry that the structure's symmetry forbids. Where it makes a site's atoms differ, the largest is given. An NQR line leaves out the hyperfine field of that order, which would split it.", "The remaining notes are on the crystal's structure and ground state.", "r²SCAN can give a metal moments that are too large, or that the real one lacks, and can choose the wrong order."], "caution": "Some of these results are doubtful; see the notes after them.", "values": {"sites": {"Sc1": {"Vzz_1e21_V_per_m2": -0.64, "asymmetry": 0.0, "Vzz_axis": "along c", "isotope": "45Sc", "quadrupole_coupling_size_MHz": 3.4, "highest_NQR_line_MHz": 0.728}, "Sc2": {"Vzz_1e21_V_per_m2": -3.64, "asymmetry": 0.01, "Vzz_axis": "along its bonds to C and N", "isotope": "45Sc", "quadrupole_coupling_size_MHz": 19.4, "highest_NQR_line_MHz": 4.15}, "C1": {"Vzz_1e21_V_per_m2": 1.13, "asymmetry": 0.0}, "C2": {"Vzz_1e21_V_per_m2": 0.58, "asymmetry": 0.55}, "N": {"Vzz_1e21_V_per_m2": -1.31, "asymmetry": 0.0, "isotope": "14N", "quadrupole_coupling_size_MHz": 0.648, "highest_NQR_line_MHz": 0.486}}}, "structure": {"cell": {"a": 6.624, "c": 16.251}, "sites": [["Sc", "6c", 0, 0, 0.2607], ["Sc", "18h", 0.1608, 0.8392, 0.589], ["C", "3a", 0, 0, 0], ["C", "9e", 0.5, 0, 0], ["N", "3b", 0, 0, 0.5]], "relaxed_in": "r²SCAN", "starting_structure": "a calculated one from the Alexandria database"}, "ground_state": {"method": "r²SCAN", "program": "dft", "energy_above_hull_meV_per_atom": 36, "magnetic_order": "ferromagnetic"}, "notes_on_the_results": {"notes": ["At C1, C2 and N, a coarser mesh of k-points may change the gradient by up to a quarter, or by 0.04 × 10²¹ V/m² where it is small."]}, "run_times": {"this_property": ["r²SCAN single point with electric field gradients, 2 runs (13 atoms, spin-polarised): 15 s (432 k-points) and 23 s (1,024 k-points) on 16 vCPUs (AMD EPYC)."]}}